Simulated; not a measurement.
{"series": "A film of tetragonal (P4mm) PbTiO₃ (001), 17 cation planes thick, at the polar bulk's lattice, between Fe(001) electrodes", "what_changes": "the film's endings", "about": "These values are gathered from the members' own records, and the series may have further members that aren't given here. A pair of members is compared in the methods that have both. The methods disagree on it if two put it in opposite orders, each by more than any stated margin, and it's otherwise too close to tell if one is within that margin. Signs are counted likewise. A percentage is null where the mean size is within the margin. Agreement between methods doesn't show that they're right.", "quantities": [{"quantity": "the electron barrier at the top electrode, with the polarisation pointing towards it, with HSE06's band edges, in eV", "methods_and_checks": ["Each is a shorted, periodic stack at 0 K, relaxed in r²SCAN+rVV10 in VASP from one domain, with interfaces that the learned potential PET-MAD proposed. The other methods are single points on that structure. The electrodes are strained onto the film, by amounts and in cells that can differ between members. An alloy is one ordered arrangement. A stack with an electrode of pure Fe, Co or Ni has collinear spin, and any other has no spin, even if it's magnetic. A barrier is the distance from the Fermi level to the film's band edge, extrapolated to its outermost cations along the straight line of the electrostatic potential at its middle's atoms, whose slope is the field. In a polar (001) fluorite that line is fitted with a tail from each face, which falls to 31% a plane, so its field is the one that the middle would have without the faces' distortions. The values with HSE06's edges are r²SCAN+rVV10's, moved by HSE06's shift of the edge in the film's bulk, so for one bulk their changes are r²SCAN+rVV10's own. These ideal interfaces miss our marks against measured ones, which are rough, oxidised and full of defects. Our 52 barriers with HSE06's edges are a mean of 0.6 eV (28%) off, counting three that we couldn't calculate as wholly wrong, and their changes between electrodes 0.47 eV (94%), with 71% of signs right. In GaN the Fermi level always came out too near the valence band, by up to 1.2 eV. In our own tests, HSE06 in the whole stack differed from its edges alone by a mean of 0.15 eV, and by up to 0.7 (25%). An electrode twice as thick moved two stacks' barriers by up to 0.07 eV (3%), and Quantum ESPRESSO matched VASP's PBEsol barriers to a mean of 0.01 eV (under 1%). Faces of nearly the same energy can have very different barriers, and the search can miss a lower one. Between HfO₂, Hf₀.₅Zr₀.₅O₂ and ZrO₂ on one electrode, beyond the usual shift between those films, 30% of the barriers differed by over 0.25 eV (14% of their mean), and the worst by 2.5 eV, which can reverse the change on switching. So such a difference may come from the face that was found, and not from the film or electrode."]}, {"quantity": "the electron barrier at the top electrode, with the polarisation pointing towards it, in eV", "methods_and_checks": ["Each is a shorted, periodic stack at 0 K, relaxed in r²SCAN+rVV10 in VASP from one domain, with interfaces that the learned potential PET-MAD proposed. The other methods are single points on that structure. The electrodes are strained onto the film, by amounts and in cells that can differ between members. An alloy is one ordered arrangement. A stack with an electrode of pure Fe, Co or Ni has collinear spin, and any other has no spin, even if it's magnetic. A barrier is the distance from the Fermi level to the film's band edge, extrapolated to its outermost cations along the straight line of the electrostatic potential at its middle's atoms, whose slope is the field. In a polar (001) fluorite that line is fitted with a tail from each face, which falls to 31% a plane, so its field is the one that the middle would have without the faces' distortions. These ideal interfaces miss our marks against measured ones, which are rough, oxidised and full of defects. Our 52 barriers with HSE06's edges are a mean of 0.6 eV (28%) off, counting three that we couldn't calculate as wholly wrong, and their changes between electrodes 0.47 eV (94%), with 71% of signs right. In GaN the Fermi level always came out too near the valence band, by up to 1.2 eV. In our own tests, HSE06 in the whole stack differed from its edges alone by a mean of 0.15 eV, and by up to 0.7 (25%). An electrode twice as thick moved two stacks' barriers by up to 0.07 eV (3%), and Quantum ESPRESSO matched VASP's PBEsol barriers to a mean of 0.01 eV (under 1%). Faces of nearly the same energy can have very different barriers, and the search can miss a lower one. Between HfO₂, Hf₀.₅Zr₀.₅O₂ and ZrO₂ on one electrode, beyond the usual shift between those films, 30% of the barriers differed by over 0.25 eV (14% of their mean), and the worst by 2.5 eV, which can reverse the change on switching. So such a difference may come from the face that was found, and not from the film or electrode."], "members": [{"member": "ending in PbO", "note": "It has doubts on a barrier that electrons in the film probably pin. ", "r²SCAN+rVV10": -0.04, "PBEsol": -0.07, "LDA": -0.09, "RPBE": -0.07}, {"member": "ending in TiO₂", "note": "It has doubts on the k-mesh and a barrier that electrons in the film probably pin. ", "r²SCAN+rVV10": -0.27, "PBEsol": -0.33, "LDA": -0.34, "RPBE": -0.31}], "agreement": {"margin": 0.05, "all methods": {"on_each_member's_sign": {"agree": 1, "disagree": 0, "too_close_to_tell": 1}, "on_each_pair's_order": {"agree": 1, "disagree": 0}}, "PBEsol against r²SCAN+rVV10": {"on_each_member's_sign": {"agree": 1, "disagree": 0, "too_close_to_tell": 1}, "on_each_pair's_order": {"agree": 1, "disagree": 0}, "mean_difference": -0.045, "mean_absolute_difference_as_percent_of_the_mean_size": 29.0, "mean_absolute_difference_in_changes_between_members_as_percent_of_their_mean_size": 13.0}, "LDA against r²SCAN+rVV10": {"on_each_member's_sign": {"agree": 1, "disagree": 0, "too_close_to_tell": 1}, "on_each_pair's_order": {"agree": 1, "disagree": 0}, "mean_difference": -0.06, "mean_absolute_difference_as_percent_of_the_mean_size": 38.7, "mean_absolute_difference_in_changes_between_members_as_percent_of_their_mean_size": 8.7}, "RPBE against r²SCAN+rVV10": {"on_each_member's_sign": {"agree": 1, "disagree": 0, "too_close_to_tell": 1}, "on_each_pair's_order": {"agree": 1, "disagree": 0}, "mean_difference": -0.035, "mean_absolute_difference_as_percent_of_the_mean_size": 22.6, "mean_absolute_difference_in_changes_between_members_as_percent_of_their_mean_size": 4.3}}}, {"quantity": "the electron barrier at the top electrode, with the polarisation pointing away from it, with HSE06's band edges, in eV", "methods_and_checks": ["Each is a shorted, periodic stack at 0 K, relaxed in r²SCAN+rVV10 in VASP from one domain, with interfaces that the learned potential PET-MAD proposed. The other methods are single points on that structure. The electrodes are strained onto the film, by amounts and in cells that can differ between members. An alloy is one ordered arrangement. A stack with an electrode of pure Fe, Co or Ni has collinear spin, and any other has no spin, even if it's magnetic. A barrier is the distance from the Fermi level to the film's band edge, extrapolated to its outermost cations along the straight line of the electrostatic potential at its middle's atoms, whose slope is the field. In a polar (001) fluorite that line is fitted with a tail from each face, which falls to 31% a plane, so its field is the one that the middle would have without the faces' distortions. The values with HSE06's edges are r²SCAN+rVV10's, moved by HSE06's shift of the edge in the film's bulk, so for one bulk their changes are r²SCAN+rVV10's own. These ideal interfaces miss our marks against measured ones, which are rough, oxidised and full of defects. Our 52 barriers with HSE06's edges are a mean of 0.6 eV (28%) off, counting three that we couldn't calculate as wholly wrong, and their changes between electrodes 0.47 eV (94%), with 71% of signs right. In GaN the Fermi level always came out too near the valence band, by up to 1.2 eV. In our own tests, HSE06 in the whole stack differed from its edges alone by a mean of 0.15 eV, and by up to 0.7 (25%). An electrode twice as thick moved two stacks' barriers by up to 0.07 eV (3%), and Quantum ESPRESSO matched VASP's PBEsol barriers to a mean of 0.01 eV (under 1%). Faces of nearly the same energy can have very different barriers, and the search can miss a lower one. Between HfO₂, Hf₀.₅Zr₀.₅O₂ and ZrO₂ on one electrode, beyond the usual shift between those films, 30% of the barriers differed by over 0.25 eV (14% of their mean), and the worst by 2.5 eV, which can reverse the change on switching. So such a difference may come from the face that was found, and not from the film or electrode."], "members": [{"member": "ending in PbO", "note": "It has doubts on a barrier that electrons in the film probably pin. ", "HSE06's edges on r²SCAN+rVV10's line-up": 1.11}, {"member": "ending in TiO₂", "note": "It has doubts on the k-mesh and a barrier that electrons in the film probably pin. "}]}, {"quantity": "the electron barrier at the top electrode, with the polarisation pointing away from it, in eV", "methods_and_checks": ["Each is a shorted, periodic stack at 0 K, relaxed in r²SCAN+rVV10 in VASP from one domain, with interfaces that the learned potential PET-MAD proposed. The other methods are single points on that structure. The electrodes are strained onto the film, by amounts and in cells that can differ between members. An alloy is one ordered arrangement. A stack with an electrode of pure Fe, Co or Ni has collinear spin, and any other has no spin, even if it's magnetic. A barrier is the distance from the Fermi level to the film's band edge, extrapolated to its outermost cations along the straight line of the electrostatic potential at its middle's atoms, whose slope is the field. In a polar (001) fluorite that line is fitted with a tail from each face, which falls to 31% a plane, so its field is the one that the middle would have without the faces' distortions. These ideal interfaces miss our marks against measured ones, which are rough, oxidised and full of defects. Our 52 barriers with HSE06's edges are a mean of 0.6 eV (28%) off, counting three that we couldn't calculate as wholly wrong, and their changes between electrodes 0.47 eV (94%), with 71% of signs right. In GaN the Fermi level always came out too near the valence band, by up to 1.2 eV. In our own tests, HSE06 in the whole stack differed from its edges alone by a mean of 0.15 eV, and by up to 0.7 (25%). An electrode twice as thick moved two stacks' barriers by up to 0.07 eV (3%), and Quantum ESPRESSO matched VASP's PBEsol barriers to a mean of 0.01 eV (under 1%). Faces of nearly the same energy can have very different barriers, and the search can miss a lower one. Between HfO₂, Hf₀.₅Zr₀.₅O₂ and ZrO₂ on one electrode, beyond the usual shift between those films, 30% of the barriers differed by over 0.25 eV (14% of their mean), and the worst by 2.5 eV, which can reverse the change on switching. So such a difference may come from the face that was found, and not from the film or electrode."], "members": [{"member": "ending in PbO", "note": "It has doubts on a barrier that electrons in the film probably pin. ", "r²SCAN+rVV10": 0.59, "PBEsol": 0.54, "LDA": 0.47, "RPBE": 0.6}, {"member": "ending in TiO₂", "note": "It has doubts on the k-mesh and a barrier that electrons in the film probably pin. ", "r²SCAN+rVV10": 0.15, "PBEsol": 0.16, "LDA": 0.17, "RPBE": 0.17}], "agreement": {"margin": 0.05, "all methods": {"on_each_member's_sign": {"agree": 2, "disagree": 0}, "on_each_pair's_order": {"agree": 1, "disagree": 0}}, "PBEsol against r²SCAN+rVV10": {"on_each_member's_sign": {"agree": 2, "disagree": 0}, "on_each_pair's_order": {"agree": 1, "disagree": 0}, "mean_difference": -0.02, "mean_absolute_difference_as_percent_of_the_mean_size": 8.1, "mean_absolute_difference_in_changes_between_members_as_percent_of_their_mean_size": 13.6}, "LDA against r²SCAN+rVV10": {"on_each_member's_sign": {"agree": 2, "disagree": 0}, "on_each_pair's_order": {"agree": 1, "disagree": 0}, "mean_difference": -0.05, "mean_absolute_difference_as_percent_of_the_mean_size": 18.9, "mean_absolute_difference_in_changes_between_members_as_percent_of_their_mean_size": 31.8}, "RPBE against r²SCAN+rVV10": {"on_each_member's_sign": {"agree": 2, "disagree": 0}, "on_each_pair's_order": {"agree": 1, "disagree": 0}, "mean_difference": 0.015, "mean_absolute_difference_as_percent_of_the_mean_size": 4.1, "mean_absolute_difference_in_changes_between_members_as_percent_of_their_mean_size": 2.3}}}, {"quantity": "the upward polarisation in the film's middle, as a share of the bulk's at the same strain, after relaxing from the upward state", "methods_and_checks": ["Each is a shorted, periodic stack at 0 K, relaxed in r²SCAN+rVV10 in VASP from one domain, with interfaces that the learned potential PET-MAD proposed. The other methods are single points on that structure. The electrodes are strained onto the film, by amounts and in cells that can differ between members. An alloy is one ordered arrangement. A stack with an electrode of pure Fe, Co or Ni has collinear spin, and any other has no spin, even if it's magnetic. The barriers' changes on switching also miss our mark. Eight are a mean of 0.7 eV (130%) from measured ones, which is worse than guessing no change. SrRuO₃'s screening length on BaTiO₃ is 2.1 and 3.4 times two measured ones. An electrode twice as thick moved two stacks' changes by 0.05 eV (14 and 10%). Faces of nearly the same energy can have very different barriers, and the search can miss a lower one. Between HfO₂, Hf₀.₅Zr₀.₅O₂ and ZrO₂ on one electrode, beyond the usual shift between those films, 30% of the barriers differed by over 0.25 eV (14% of their mean), and the worst by 2.5 eV, which can reverse the change on switching. So such a difference may come from the face that was found, and not from the film or electrode."], "members": [{"member": "ending in PbO", "note": "It has doubts on a barrier that electrons in the film probably pin. ", "r²SCAN+rVV10": 0.9}, {"member": "ending in TiO₂", "note": "It has doubts on the k-mesh and a barrier that electrons in the film probably pin. ", "r²SCAN+rVV10": 0.91}]}, {"quantity": "the top electrode's electron barrier with the polarisation pointing away from it, less that with it pointing towards it, in eV", "methods_and_checks": ["Each is a shorted, periodic stack at 0 K, relaxed in r²SCAN+rVV10 in VASP from one domain, with interfaces that the learned potential PET-MAD proposed. The other methods are single points on that structure. The electrodes are strained onto the film, by amounts and in cells that can differ between members. An alloy is one ordered arrangement. A stack with an electrode of pure Fe, Co or Ni has collinear spin, and any other has no spin, even if it's magnetic. A barrier is the distance from the Fermi level to the film's band edge, extrapolated to its outermost cations along the straight line of the electrostatic potential at its middle's atoms, whose slope is the field. In a polar (001) fluorite that line is fitted with a tail from each face, which falls to 31% a plane, so its field is the one that the middle would have without the faces' distortions. A cubic electrode on a perovskite starts from one registry in both polarities, and otherwise each polarity has its own lowest interfaces. A change in their bonding can outweigh the imperfect screening, and reverse the sign. The barriers' changes on switching also miss our mark. Eight are a mean of 0.7 eV (130%) from measured ones, which is worse than guessing no change. SrRuO₃'s screening length on BaTiO₃ is 2.1 and 3.4 times two measured ones. An electrode twice as thick moved two stacks' changes by 0.05 eV (14 and 10%). Faces of nearly the same energy can have very different barriers, and the search can miss a lower one. Between HfO₂, Hf₀.₅Zr₀.₅O₂ and ZrO₂ on one electrode, beyond the usual shift between those films, 30% of the barriers differed by over 0.25 eV (14% of their mean), and the worst by 2.5 eV, which can reverse the change on switching. So such a difference may come from the face that was found, and not from the film or electrode."]}, {"quantity": "the top electrode's effective screening length, in Å", "methods_and_checks": ["Each is a shorted, periodic stack at 0 K, relaxed in r²SCAN+rVV10 in VASP from one domain, with interfaces that the learned potential PET-MAD proposed. The other methods are single points on that structure. The electrodes are strained onto the film, by amounts and in cells that can differ between members. An alloy is one ordered arrangement. A stack with an electrode of pure Fe, Co or Ni has collinear spin, and any other has no spin, even if it's magnetic. A barrier is the distance from the Fermi level to the film's band edge, extrapolated to its outermost cations along the straight line of the electrostatic potential at its middle's atoms, whose slope is the field. In a polar (001) fluorite that line is fitted with a tail from each face, which falls to 31% a plane, so its field is the one that the middle would have without the faces' distortions. The effective screening length is ε₀ times the barrier's change on switching, over the displacement field's. A cubic electrode on a perovskite starts from one registry in both polarities, and otherwise each polarity has its own lowest interfaces. A change in their bonding can outweigh the imperfect screening, and reverse the sign. The barriers' changes on switching also miss our mark. Eight are a mean of 0.7 eV (130%) from measured ones, which is worse than guessing no change. SrRuO₃'s screening length on BaTiO₃ is 2.1 and 3.4 times two measured ones. An electrode twice as thick moved two stacks' changes by 0.05 eV (14 and 10%). Faces of nearly the same energy can have very different barriers, and the search can miss a lower one. Between HfO₂, Hf₀.₅Zr₀.₅O₂ and ZrO₂ on one electrode, beyond the usual shift between those films, 30% of the barriers differed by over 0.25 eV (14% of their mean), and the worst by 2.5 eV, which can reverse the change on switching. So such a difference may come from the face that was found, and not from the film or electrode."]}, {"quantity": "the field along the polarisation, in MV/cm", "methods_and_checks": ["Each is a shorted, periodic stack at 0 K, relaxed in r²SCAN+rVV10 in VASP from one domain, with interfaces that the learned potential PET-MAD proposed. The other methods are single points on that structure. The electrodes are strained onto the film, by amounts and in cells that can differ between members. An alloy is one ordered arrangement. A stack with an electrode of pure Fe, Co or Ni has collinear spin, and any other has no spin, even if it's magnetic. A barrier is the distance from the Fermi level to the film's band edge, extrapolated to its outermost cations along the straight line of the electrostatic potential at its middle's atoms, whose slope is the field. In a polar (001) fluorite that line is fitted with a tail from each face, which falls to 31% a plane, so its field is the one that the middle would have without the faces' distortions. A cubic electrode on a perovskite starts from one registry in both polarities, and otherwise each polarity has its own lowest interfaces. A change in their bonding can outweigh the imperfect screening, and reverse the sign. The barriers' changes on switching also miss our mark. Eight are a mean of 0.7 eV (130%) from measured ones, which is worse than guessing no change. SrRuO₃'s screening length on BaTiO₃ is 2.1 and 3.4 times two measured ones. An electrode twice as thick moved two stacks' changes by 0.05 eV (14 and 10%). Faces of nearly the same energy can have very different barriers, and the search can miss a lower one. Between HfO₂, Hf₀.₅Zr₀.₅O₂ and ZrO₂ on one electrode, beyond the usual shift between those films, 30% of the barriers differed by over 0.25 eV (14% of their mean), and the worst by 2.5 eV, which can reverse the change on switching. So such a difference may come from the face that was found, and not from the film or electrode."]}]}